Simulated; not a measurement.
{"formula": "AlTaO4", "space_group": "I4_1md", "property": "point defect", "of": {"defect": "F on O's site", "site": ["O", "8b", 0, 0.1997, 0.2486]}, "method": {"name": "HSE06 supercell at one k-point, with the atoms held where r²SCAN left them after a search in PBEsol, and corrected for its size", "program": "VASP 6.6.1, with our DFT code for the band gap and the permittivities, and pydefect 0.10.1 for the correction"}, "notes": ["Charges from +1 to −1 were calculated, in a supercell of 96 atoms whose images lie 10.9 Å apart. There, at one mean-value k-point, away from Γ, VASP relaxed eleven defect structures with PBEsol, and then, with r²SCAN, the best at each charge that the defect held. A relaxation stops, often at its first step in the second functional, once it is predicted to gain under 4 meV more in the first or 8 meV in the second, and that gain is counted. One that runs out of steps may have up to 50 meV left. The size correction (after Kumagai and Oba) uses a static permittivity of 18 to 35 by axis. Of two sites it is on the one that is lowest at a charge of +1, by 0.14 eV in PBEsol. Its other charges were started only there, and on another site its levels may differ.", "Only the nearest neighbours are listed, so longer bonds may be left out.", "In such a compound of Ta, HSE06's gap may be too wide as well as too narrow, and the levels' depths err with it.", "The remaining notes are on the crystal's structure and ground state.", "In a wide-gap oxide of Ti, V, Nb, Ta, Mo or W, the gap in r²SCAN is typically 0 to 15% below the measured edge of absorption, by our tests."], "caution": "Some of these results are doubtful; see the notes after them.", "structure": {"cell": {"a": 6.468, "c": 5.914}, "sites": [["Al", "4a", 0, 0, 0], ["Ta", "4a", 0, 0, 0.4895], ["O", "8b", 0, 0.1941, 0.7623], ["O", "8b", 0, 0.1997, 0.2486]], "relaxed_in": "r²SCAN", "starting_structure": "a calculated one from the Alexandria database"}, "values": {"host_band_gap_eV": 4.28, "stable_charges": [1, 0], "further_charges_may_be_stable": true, "transition_levels": [{"charges": "+1/0", "above_valence_band_eV": null, "below_conduction_band_eV": null}]}, "ground_state": {"method": "r²SCAN", "program": "our DFT code", "energy_above_hull_meV_per_atom": 42, "magnetic_order": "none"}, "notes_on_the_results": {"notes": ["VASP then ran HSE06 on two of the defect's structures and on the perfect cell, with the atoms held. Those are the states that were stable in r²SCAN or might become so, and the hybrid hasn't tested any other charge. The valence-band top is the perfect cell's highest level, moved by r²SCAN's step from its k-point to the true top, and the gap of 4.3 eV is HSE06's by our DFT code. These values leave out spin–orbit coupling, which narrows the ground state's gap by 0.03 eV.", "As the Fermi level rises through the gap, the defect's charge goes from +1 to 0. (+1/0) isn't settled: at a charge of 0, the study in r²SCAN, with self-interaction taken out, traps its electron, and the hybrid binds it less than that study does, and by under 0.6 eV if at all, on a structure from that study. It isn't known whether the defect can turn negative.", "Counting from the valence-band top, the study from r²SCAN's energies, in the same gap, has (+1/0) at 3.52 eV. That study's energy at a charge of 0 isn't plain r²SCAN's, whose self-interaction tends to spread a carrier. The trapped electron's energy is taken from its orbital, as calculated in the same structure without that carrier.", "At a charge of +1, it has 2 Al at 2.01 to 2.06 Å and 1 Ta at 2.19 Å, where O had 1 Ta at 1.92 Å and 2 Al at 1.95 Å.", "With self-interaction taken out, the study in r²SCAN traps an electron 0.75 eV from the conduction-band bottom, at a charge of 0. Methods can differ by half an eV or more on such a carrier, even on one structure.", "At a charge of −1 the extra electrons spread widely from each of the search's usual starting structures that settled in PBEsol, whose conduction band lies too low. So four distorted starting structures were relaxed again at a k-point where that band lies 0.06 eV higher. None gave a settled structure with those electrons localised in the gap. A DX centre isn't ruled out.", "These further numbers aren't settled. A state at a charge of 0 isn't counted, since a carrier is bound less than in r²SCAN with its self-interaction taken out. If it is counted, then by HSE06's own states, at +1 and 0, (+1/0) lies 0.37 eV below the conduction-band bottom.", "No starting structure put a second electron into the first one's distortion, so a state with two may lie lower than any here, which would deepen its level or add one.", "The remaining notes are on the crystal's structure and ground state.", "The crystal lies 42 meV per atom above another structure of this formula, a measured one (COD 9004254) in space group Pbcn."], "on_the_method": {"known_error": "Twenty donors' levels were 0.13 eV from measured ones on average, but the eight deeper than 0.1 eV were 0.3 off and the worst 1.2."}}, "run_times": {"this_property": ["Our DFT code, r²SCAN single point (12 atoms, 72 k-points): 15 s on 4 vCPUs (Intel Xeon).", "Our DFT code, HSE06 single point (12 atoms, 45 k-points): 11 s on 16 vCPUs (AMD EPYC).", "Our DFT code, r²SCAN single point with band energies (12 atoms, 192 k-points, bands at 4 k-points): 7 s on 4 vCPUs (Intel Xeon).", "Our DFT code, r²SCAN DFPT Γ-point phonons, permittivity and Born charges with their ground state (12 atoms, 72 k-points, further k-points of its own for the field's response): 22 s on 16 vCPUs (AMD EPYC).", "pydefect, finite-size charge corrections, 14 runs: 2 to 3 s each on 4 vCPUs, summing to 31 s.", "Its runs, timed or not, include those on the perfect crystal, and the semilocal search for the defect's structures."]}}